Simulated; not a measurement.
{"formula": "Na3P3O6N3H3·H2O", "space_group": "C2", "property": "effective masses", "method": {"name": "r²SCAN without spin–orbit coupling or phonons, as the bare bands' conductivity masses, averaged over each edge's carriers at 300 K", "program": "The DFT code and BoltzTraP2 26.3.1", "known_error": "We have no test on bands as narrow as its holes', whose masses depend strongly on the functional, and whose real carriers often hop as small polarons, while in our tests the electrons' masses of 12 semiconductors were 8% off HSE06's."}, "notes": ["A carrier's mass is the harmonic mean over directions.", "The distance to the next band is the least at one k-point, among the states within 0.1 eV of the edge.", "A density-of-states mass gives the effective density of states at 300 K, and can lie under the conductivity mass where a band isn't parabolic.", "Values are capped at 50 mₑ. A heavier mass is only rough, and the interpolation's noise can make it far too light.", "Coordinates of k are in the reciprocal axes of the conventional cell.", "The remaining notes are on the crystal's structure and ground state.", "The gap in r²SCAN is typically 20 to 30% too narrow, by our tests."], "values": {"electron_mass_mₑ": 0.53, "electron_masses_by_direction_mₑ": {"at 21° from [10−1]": 0.52, "at 7° from [101]": 0.54, "along b": 0.55}, "electron_density_of_states_mass_mₑ": 0.53, "effective_density_of_conduction_states_at_300_K_per_cm3": 9.6e+18, "conduction_bottom_at": "Γ", "distance_to_the_next_conduction_band_eV": 1.38, "hole_mass_mₑ": 22, "hole_masses_by_direction_mₑ": {"at 14° from the normal to the ab plane": 12, "along b": 24, "at 14° from a": "over 50"}, "hole_density_of_states_mass_mₑ": 14, "effective_density_of_valence_states_at_300_K_per_cm3": 1.3e+21, "valence_top_at": "zone-boundary point k = (0, 0, 0.5)", "distance_to_the_next_valence_band_eV": 0.05}, "structure": {"cell": {"a": 9.814, "b": 12.214, "c": 7.627, "beta": 104.12}, "sites": [["Na", "2a", 0, 0, 0], ["Na", "2a", 0, 0.3001, 0], ["Na", "4c", 0.12, 0.1569, 0.3839], ["Na", "4c", 0.2244, 0.4468, 0.4306], ["P", "4c", 0.1386, 0.5338, 0.8076], ["P", "4c", 0.1451, 0.7758, 0.8291], ["P", "4c", 0.2293, 0.1463, 0.8431], ["O", "2b", 0, 0.3017, 0.5], ["O", "2b", 0, 0.9911, 0.5], ["O", "4c", 0.0186, 0.4523, 0.7657], ["O", "4c", 0.032, 0.8619, 0.792], ["O", "4c", 0.0787, 0.1488, 0.8541], ["O", "4c", 0.224, 0.2937, 0.2368], ["O", "4c", 0.2355, 0.6353, 0.3368], ["O", "4c", 0.2363, 0.0143, 0.2687], ["N", "4c", 0.0708, 0.6575, 0.7418], ["N", "4c", 0.192, 0.7593, 0.0551], ["N", "4c", 0.1916, 0.5385, 0.0345], ["H", "4c", 0.0101, 0.9427, 0.6059], ["H", "4c", 0.0226, 0.3506, 0.6052], ["H", "4c", 0.0368, 0.6585, 0.2972], ["H", "4c", 0.1246, 0.7958, 0.1207], ["H", "4c", 0.1168, 0.507, 0.0929]], "relaxed_in": "r²SCAN", "starting_structure": "a measured one from the Crystallography Open Database"}, "ground_state": {"method": "r²SCAN", "program": "dft", "energy_above_hull_meV_per_atom": 27, "magnetic_order": "none"}, "notes_on_the_results": {"notes": ["Holes, whose edge lies at the zone-boundary point k = (0, 0, 0.5): 11.5 mₑ at 14° from the normal to the ab plane, 23.9 along b and 120 at 14° from a, with a harmonic mean of 21.9. Their density-of-states mass, with all bands and valleys, is 13.7 mₑ. At the edge's own wavevector, the next band lies 0.27 eV lower. Among the states within 0.1 eV of the edge, that vertical distance falls to about 0.05 eV."]}, "run_times": {"this_property": ["r²SCAN single point with band energies, 5 runs (42 atoms, 3×3×3 k-mesh): from 28 s (bands at 44 k-points) to 85 s (bands at 320 k-points) on 16 vCPUs (AMD EPYC), summing to 4.4 min.", "BoltzTraP2, band interpolation and Boltzmann transport (42 atoms, 5 bands, 178 irreducible k-points): 3 s on 4 vCPUs (AMD EPYC).", "Together these used 71 vCPU-minutes."]}}